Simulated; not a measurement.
{"formula": "Fe2V(PO4)3", "space_group": "C2/c", "property": "orbital make-up of the electronic states", "method": {"name": "r²SCAN+U (U = 2.5 eV on Fe and 1 eV on V), with Löwdin's projections of the states", "program": "our DFT code", "known_error": "In our tests on eleven compounds of Cr to Ni, VASP's U, which acts on other orbitals than our DFT code's, gave the d states 1 to 9 points more of the valence edge, in one made the lowest empty state another band's, and moved the d states' centre up by up to 0.4 eV and the anion's p down by up to 0.6 in the five where those were compared, while another choice of orbitals often changes a share by 10 to 60% of itself."}, "notes": ["Our DFT code projects the states on free atoms' orbitals, made orthogonal by Löwdin's method, and our own script averages over energy, so counts and shares are approximate.", "A shell's centre is the mean energy of the middle 80% of its filled states, over all its element's atoms, and its marks are the means around their 10% and 90% points. Its count includes its share of the bonds, so a formally empty shell has one too.", "What a shell has below the lowest energy that is counted, as in the 2s bands of N, O and F, is left out, so its count can be short.", "Energies are from the valence-band top, and states are counted down to −12 eV. A shell may have gaps between its marks, so its centre is a mean and needn't be a level. Weight in a distant band can pull a mark far out, and the centre too.", "The U lowers the filled states of the shell that it acts on and raises the empty ones, so these figures depend on its size.", "The shares of the highest filled and the lowest empty state are means over any states that are degenerate with them. Those within 0.3 eV can differ, since a flatter band nearby can outweigh that state.", "The rest of the states lies in shells that aren't named, such as most elements' outer s, or in no orbital, as between the atoms. Most metals' empty p shells aren't projected on, so their neighbours' counts and shares take in part of that weight.", "The remaining notes are on the crystal's structure and ground state.", "The crystal's structure is within 0.1 Å of space group R-3c.", "In our tests on oxides, the gap in r²SCAN with a U missed measured ones by 0.5 eV on average, and was about as often too wide as too narrow.", "r²SCAN+U can choose the wrong magnetic order, or give one to a crystal that really has none.", "With a U, an order of the d orbitals can distort a crystal far more than it really does."], "caution": "The crystal's structure or ground state is in some doubt; see the notes after the results.", "values": {"filled_shells": {"Fe 3d": {"electrons_per_atom": 5.6, "centre_eV": -5.92, "lower_mark_eV": -8.0, "upper_mark_eV": -2.0}, "V 3d": {"electrons_per_atom": 3.0, "centre_eV": -1.85, "lower_mark_eV": -6.3, "upper_mark_eV": 0.0}, "P 3p": {"electrons_per_atom": 1.0, "centre_eV": -5.61, "lower_mark_eV": -7.5, "upper_mark_eV": -2.7}, "O 2p": {"electrons_per_atom": 5.1, "centre_eV": -3.39, "lower_mark_eV": -7.3, "upper_mark_eV": -0.9}}, "shares_within_0.3_eV_of_the_valence_band_top_percent": {"V 3d": 65, "O 2p": 31, "Fe 3d": 1, "the rest": 2}, "shares_within_0.3_eV_of_the_conduction_band_bottom_percent": {"V 3d": 83, "O 2p": 10, "Fe 3d": 5, "P 3p": 1, "the rest": 1}, "shares_of_the_highest_filled_state_percent": {"V 3d": 56, "O 2p": 40, "Fe 3d": 2, "the rest": 1}, "shares_of_the_lowest_empty_state_percent": {"V 3d": 83, "O 2p": 10, "Fe 3d": 5, "P 3p": 1, "the rest": 1}}, "structure": {"cell": {"a": 14.229, "b": 8.574, "c": 8.395, "beta": 123.54}, "sites": [["Fe", "8f", 0.1046, 0.25, 0.1485], ["V", "4c", 0.25, 0.25, 0], ["P", "4e", 0, 0.548, 0.25], ["P", "8f", 0.1499, 0.1002, 0.5477], ["O", "8f", 0.0343, 0.1405, 0.5032], ["O", "8f", 0.0553, 0.4491, 0.1752], ["O", "8f", 0.0955, 0.3438, 0.9043], ["O", "8f", 0.165, 0.1576, 0.393], ["O", "8f", 0.1747, 0.079, 0.0621], ["O", "8f", 0.2341, 0.1702, 0.7491]], "relaxed_in": "r²SCAN+U (U = 2.5 eV on Fe and 1 eV on V)", "starting_structure": "a calculated one from the Materials Project"}, "ground_state": {"method": "r²SCAN+U", "program": "our DFT code", "energy_above_hull_meV_per_atom": 37, "magnetic_order": "antiferromagnetic", "kind_of_order_is_decided_in_this_method": false}, "notes_on_the_results": {"notes": ["The remaining notes are on the crystal's structure and ground state.", "The crystal's relaxation began in space group R-3c with 36 atoms in the primitive cell, and didn't keep that symmetry.", "The magnetic order is undecided, since the lowest states are too close to rank with confidence.", "The gap depends on the order: in r²SCAN+U and on the same k-points, another state, with a net moment of 2.0 μB per formula unit, has a gap that is 0.17 eV narrower.", "The electrons with a U may settle in several states, and this is the lowest that a search found in this cell."]}, "run_times": {"this_property": ["Our DFT code, r²SCAN+U single point with density of states (36 atoms, 4×4×4 k-mesh, 8×8×8 k-mesh for the density of states, spin-polarised): 5.3 min on 16 vCPUs (AMD EPYC)."]}}